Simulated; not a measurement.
{"material": "amorphous Sc₀.₉Si₀.₁O₁.₅₅ on Ge", "family": "amorphous insulators on silicon, germanium and other cubic channels", "design": {"channel": "Ge", "host": "Sc", "guest": "Si", "share": 0.1, "nitrogen": 0}, "what": "one cell of amorphous Sc₀.₉Si₀.₁O₁.₅₅", "formula": "Sc38O65Si4", "method": "Quenched from the melt with the learned potential PET-MAD, which also gave the vibrations, and relaxed with its cell in r²SCAN (our DFT code). The gap with vibrations is from one snapshot, so its difference from the gap at rest is noisy. A gap is at Γ. It passes over one filled level for every 20 anions, and up to as many empty ones that are spread over fewer than ten atoms. Our DFT code is version 0.2.0, and VASP is version 6.6.1, in our patched build r10. PET-MAD gives forces in two ways, as the gradient of its energy and by a quicker direct prediction, which needn't agree with it. This cell was quenched with the gradient, and the glasses in the method's own check against measurements with the direct forces. The optical permittivity is from r²SCAN in VASP.", "check_against_measurements": {"summary": "This method failed its check, against internal photoemission from one group on 12 channels and photoemission from seven groups on silicon. Between channels, a change in the insulator's conduction edge over the channel's valence edge was 0.68 eV off (root mean square), where 0.5 was allowed and predicting no change gives 0.70. A change of insulator was 0.69 eV off for electrons, against 0.64, and 0.87 for holes, against 0.92. Without silica, both were about twice as far off as predicting no change. Against internal photoemission, the conduction edges of insulators other than silica lay 0.5 eV too low on silicon, on average, and 0.5 eV too high on germanium. Barriers for holes were 0.7 eV too high on average, and Al₂O₃'s and HfO₂'s on silicon 0.9 to 2.3 eV too high. Nine of the alloy channels weren't compared, SiGe among them. The channel's gap, which the barrier for electrons subtracts, is unchecked, as are the density, the permittivity and the bonds.", "properties": {}}, "caveats": ["By our own rule, a cell is partly crystallised if its cations' strongest Bragg peak is over half a perfect crystal's. Glassy ones have 0.15 to 0.4 of it, and some lie between.", "The hybrid's gaps of these glasses can miss those of real films by about 2 eV either way. Silica's is 9.9 eV against a measured 8.9 (Afanas'ev and Stesmans, 2000)."], "quench_ps": 14.1, "partly_crystallised": false, "density_g_cm3": 3.569, "optical_permittivity_zz": 3.959, "gap_ev": {"r2scan": 4.158, "hse06": 5.385, "dielectric_dependent_pbe0": 6.18, "dielectric_dependent_pbe0_with_vibrations": 6.154}, "cations": {"Sc": {"anions_around": 5.974, "median_bond_angstrom": 2.111}, "Si": {"anions_around": 4.0, "median_bond_angstrom": 1.647}}, "largest_force_left_ev_angstrom": 0.016, "structure_from_learned_potential": {"lattice_angstrom": [[11.028, 0.0, 0.0], [0.0, 11.028, 0.0], [0.0, 0.0, 11.028]], "sites_fractional": [["Sc", 0.5284, 0.5811, 0.3487], ["O", 0.0119, 0.8236, 0.179], ["O", 0.8715, 0.1913, 0.8975], ["Sc", 0.2214, 0.7993, 0.8012], ["Si", 0.2075, 0.019, 0.0212], ["O", 0.0648, 0.1125, 0.7817], ["O", 0.6252, 0.9153, 0.035], ["Sc", 0.6689, 0.7934, 0.3975], ["O", 0.42, 0.984, 0.5618], ["O", 0.6263, 0.2672, 0.8487], ["O", 0.269, 0.2633, 0.2589], ["O", 0.9662, 0.9314, 0.6633], ["O", 0.2142, 0.4594, 0.1375], ["O", 0.5267, 0.5699, 0.1631], ["Sc", 0.7389, 0.0059, 0.1688], ["Sc", 0.6916, 0.8018, 0.8619], ["Sc", 0.4116, 0.6045, 0.8725], ["O", 0.35, 0.5225, 0.3571], ["Sc", 0.1669, 0.5569, 0.3034], ["Sc", 0.4931, 0.3437, 0.5301], ["O", 0.3201, 0.9471, 0.7981], ["Sc", 0.0178, 0.4658, 0.6136], ["Sc", 0.6992, 0.1074, 0.9151], ["Sc", 0.8646, 0.3017, 0.0423], ["O", 0.1894, 0.0854, 0.5658], ["O", 0.8879, 0.0505, 0.2764], ["O", 0.7289, 0.1773, 0.0915], ["Sc", 0.3765, 0.4043, 0.2155], ["O", 0.8512, 0.4589, 0.5029], ["O", 0.6156, 0.2158, 0.5561], ["O", 0.5561, 0.8714, 0.7703], ["O", 0.5103, 0.0898, 0.9289], ["Sc", 0.324, 0.0805, 0.6757], ["Sc", 0.9452, 0.9888, 0.8602], ["O", 0.0372, 0.8309, 0.4116], ["Sc", 0.7481, 0.6006, 0.5889], ["O", 0.4978, 0.3177, 0.103], ["O", 0.498, 0.7335, 0.9649], ["O", 0.5122, 0.7818, 0.2906], ["Sc", 0.4429, 0.2463, 0.9338], ["Sc", 0.543, 0.0808, 0.4636], ["O", 0.8884, 0.7935, 0.8702], ["Sc", 0.8333, 0.467, 0.3199], ["Sc", 0.1485, 0.2543, 0.1228], ["Sc", 0.133, 0.5081, 0.961], ["Sc", 0.0021, 0.7762, 0.5814], ["O", 0.7636, 0.8263, 0.2317], ["Sc", 0.3336, 0.8276, 0.3268], ["O", 0.7288, 0.6124, 0.3391], ["O", 0.3747, 0.6984, 0.7258], ["Sc", 0.7856, 0.2838, 0.5545], ["Sc", 0.0619, 0.9655, 0.2866], ["Sc", 0.9119, 0.7355, 0.3214], ["O", 0.7524, 0.407, 0.1575], ["Sc", 0.4821, 0.8199, 0.614], ["O", 0.838, 0.1034, 0.5477], ["O", 0.245, 0.6723, 0.9366], ["O", 0.2433, 0.9839, 0.3281], ["O", 0.1514, 0.7211, 0.6623], ["O", 0.9239, 0.6217, 0.6558], ["O", 0.6069, 0.0925, 0.2896], ["O", 0.0485, 0.3398, 0.9914], ["O", 0.0449, 0.1598, 0.398], ["O", 0.7192, 0.6571, 0.7601], ["O", 0.2985, 0.4383, 0.8672], ["O", 0.3956, 0.2077, 0.4768], ["O", 0.7336, 0.673, 0.0273], ["O", 0.554, 0.4816, 0.8821], ["O", 0.373, 0.456, 0.6339], ["Sc", 0.6312, 0.2634, 0.226], ["O", 0.5818, 0.671, 0.5167], ["O", 0.3466, 0.7551, 0.4855], ["Sc", 0.8908, 0.6093, 0.8402], ["Si", 0.925, 0.1877, 0.314], ["O", 0.9729, 0.2698, 0.1994], ["O", 0.5564, 0.392, 0.3601], ["O", 0.2628, 0.1541, 0.9852], ["Si", 0.2981, 0.3724, 0.7323], ["O", 0.3079, 0.9156, 0.0611], ["O", 0.7627, 0.9849, 0.7931], ["O", 0.7821, 0.4422, 0.902], ["O", 0.1328, 0.5408, 0.4883], ["O", 0.378, 0.2484, 0.7505], ["O", 0.2279, 0.7144, 0.2334], ["O", 0.8233, 0.7752, 0.501], ["Sc", 0.0195, 0.2806, 0.8157], ["Sc", 0.2803, 0.6173, 0.5719], ["O", 0.1184, 0.9196, 0.9414], ["O", 0.0274, 0.4853, 0.8085], ["Si", 0.6639, 0.4051, 0.8141], ["O", 0.8566, 0.9696, 0.0263], ["Sc", 0.4575, 0.9187, 0.9252], ["O", 0.0173, 0.6454, 0.0085], ["Sc", 0.6496, 0.5074, 0.0469], ["Sc", 0.1593, 0.7653, 0.0739], ["Sc", 0.8827, 0.7898, 0.0535], ["Sc", 0.5907, 0.7561, 0.1229], ["O", 0.9435, 0.2914, 0.6474], ["O", 0.9782, 0.5709, 0.2845], ["O", 0.678, 0.4245, 0.6683], ["O", 0.1647, 0.3447, 0.6843], ["Sc", 0.2418, 0.1481, 0.402], ["O", 0.1164, 0.0652, 0.1304], ["O", 0.8106, 0.2699, 0.3619], ["Sc", 0.0171, 0.1106, 0.6037], ["Sc", 0.7844, 0.9529, 0.6146], ["O", 0.6319, 0.924, 0.5134]]}, "structure_after_r2scan": {"lattice_angstrom": [[11.133, -0.139, 0.189], [-0.139, 10.907, -0.082], [0.189, -0.082, 10.967]], "sites_fractional": [["Sc", 0.4979, 0.5907, 0.3652], ["O", 0.0151, 0.8245, 0.18], ["O", 0.8688, 0.1939, 0.8982], ["Sc", 0.2228, 0.806, 0.804], ["Si", 0.2051, 0.0254, 0.014], ["O", 0.0645, 0.116, 0.7809], ["O", 0.6275, 0.9173, 0.0331], ["Sc", 0.6748, 0.7898, 0.399], ["O", 0.4044, 0.9515, 0.5224], ["O", 0.6246, 0.2638, 0.8428], ["O", 0.2739, 0.2632, 0.2477], ["O", 0.9621, 0.936, 0.666], ["O", 0.2128, 0.4635, 0.1328], ["O", 0.5235, 0.573, 0.1753], ["Sc", 0.7433, 0.006, 0.1698], ["Sc", 0.6928, 0.8002, 0.8655], ["Sc", 0.4081, 0.6038, 0.8734], ["O", 0.3388, 0.5062, 0.3507], ["Sc", 0.1699, 0.564, 0.3058], ["Sc", 0.5024, 0.3369, 0.5398], ["O", 0.3333, 0.948, 0.7807], ["Sc", 0.0127, 0.4638, 0.612], ["Sc", 0.697, 0.1091, 0.9185], ["Sc", 0.8649, 0.3036, 0.0463], ["O", 0.1872, 0.081, 0.5583], ["O", 0.8903, 0.0493, 0.2776], ["O", 0.7299, 0.1788, 0.0951], ["Sc", 0.374, 0.4115, 0.2004], ["O", 0.854, 0.4534, 0.5055], ["O", 0.6165, 0.2026, 0.5564], ["O", 0.561, 0.8653, 0.767], ["O", 0.5097, 0.0904, 0.9372], ["Sc", 0.328, 0.0761, 0.6496], ["Sc", 0.9442, 0.9897, 0.8601], ["O", 0.0412, 0.8331, 0.4137], ["Sc", 0.751, 0.5995, 0.5844], ["O", 0.5097, 0.3276, 0.0975], ["O", 0.4928, 0.7339, 0.9691], ["O", 0.5143, 0.7903, 0.3001], ["Sc", 0.4444, 0.2467, 0.9282], ["Sc", 0.5442, 0.0699, 0.4561], ["O", 0.887, 0.7929, 0.8706], ["Sc", 0.8401, 0.4659, 0.3219], ["Sc", 0.1476, 0.2611, 0.1193], ["Sc", 0.1272, 0.5139, 0.9593], ["Sc", 0.0019, 0.7804, 0.5846], ["O", 0.7652, 0.8245, 0.2303], ["Sc", 0.3394, 0.8425, 0.3557], ["O", 0.7521, 0.6176, 0.3544], ["O", 0.371, 0.6956, 0.728], ["Sc", 0.7852, 0.2771, 0.5566], ["Sc", 0.064, 0.9699, 0.2882], ["Sc", 0.9153, 0.7351, 0.3237], ["O", 0.7521, 0.4115, 0.1611], ["Sc", 0.4841, 0.8101, 0.6141], ["O", 0.8418, 0.1, 0.545], ["O", 0.2436, 0.6745, 0.9394], ["O", 0.2426, 0.9911, 0.322], ["O", 0.154, 0.7345, 0.6609], ["O", 0.9239, 0.622, 0.6544], ["O", 0.6059, 0.0936, 0.287], ["O", 0.0463, 0.3425, 0.9912], ["O", 0.0463, 0.1668, 0.3958], ["O", 0.7192, 0.6532, 0.7604], ["O", 0.2937, 0.4376, 0.8646], ["O", 0.397, 0.1933, 0.4873], ["O", 0.7268, 0.6727, 0.0278], ["O", 0.5476, 0.4777, 0.8848], ["O", 0.3756, 0.4525, 0.6316], ["Sc", 0.6283, 0.2687, 0.2299], ["O", 0.5862, 0.67, 0.5212], ["O", 0.3636, 0.7117, 0.4761], ["Sc", 0.8864, 0.6081, 0.8398], ["Si", 0.9259, 0.1886, 0.3159], ["O", 0.9728, 0.2745, 0.2012], ["O", 0.5571, 0.3965, 0.3729], ["O", 0.2631, 0.1617, 0.9795], ["Si", 0.2968, 0.3674, 0.7302], ["O", 0.3031, 0.9213, 0.0482], ["O", 0.7624, 0.9829, 0.7997], ["O", 0.7752, 0.4431, 0.8992], ["O", 0.1303, 0.5415, 0.4903], ["O", 0.3759, 0.2438, 0.745], ["O", 0.2375, 0.7262, 0.2423], ["O", 0.8246, 0.7838, 0.5093], ["Sc", 0.0172, 0.2835, 0.8154], ["Sc", 0.2717, 0.6074, 0.5849], ["O", 0.1191, 0.9251, 0.9331], ["O", 0.025, 0.4875, 0.8063], ["Si", 0.6592, 0.4058, 0.8127], ["O", 0.8625, 0.9696, 0.0307], ["Sc", 0.4584, 0.9186, 0.921], ["O", 0.013, 0.6476, 0.0087], ["Sc", 0.6419, 0.5014, 0.0531], ["Sc", 0.1682, 0.7708, 0.0834], ["Sc", 0.8847, 0.7874, 0.0559], ["Sc", 0.5858, 0.7582, 0.1253], ["O", 0.9406, 0.2891, 0.6493], ["O", 0.986, 0.5721, 0.2856], ["O", 0.6697, 0.4214, 0.6648], ["O", 0.1651, 0.3447, 0.6796], ["Sc", 0.2442, 0.1571, 0.3957], ["O", 0.1155, 0.069, 0.1275], ["O", 0.8092, 0.2669, 0.3635], ["Sc", 0.017, 0.1117, 0.6031], ["Sc", 0.7815, 0.9507, 0.6176], ["O", 0.6315, 0.9234, 0.5175]]}, "run_times": ["r²SCAN and HSE06 on the channel's crystal in our DFT code (8 atoms): 44 s on 16 vCPUs (Intel Xeon).", "melt and quench of the insulator on the channel with PET-MAD, 10 runs (234 atoms): 520 to 1,463 s each on 16 vCPUs (AMD EPYC, Intel Xeon).", "r²SCAN relaxation of the stack in our DFT code, 10 runs (234 atoms): 180 to 473 s each on 16 vCPUs (AMD EPYC, Intel Xeon).", "melt, quench and vibrations of the glass with PET-MAD, on its energy's gradient, 6 runs (107 atoms): 3,267 to 3,553 s each on 4 vCPUs (AMD EPYC).", "r²SCAN relaxation of the glass in our DFT code, 6 runs (107 atoms): 120 to 359 s each on 16 vCPUs (AMD EPYC, Intel Xeon).", "levels of the glass in our DFT code, once with HSE06 and twice with dielectric-dependent PBE0, 6 runs (107 atoms): 250 to 1,252 s each on 16 vCPUs (AMD EPYC, Intel Xeon)."]}